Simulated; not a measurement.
{"formula": "TbNi4Si", "space_group": "Cmmm", "property": "orbital make-up of the electronic states", "method": {"name": "r²SCAN, with Löwdin's projections of the states", "program": "our DFT code", "known_error": "In our tests on 61 crystals, our DFT code and VASP agreed within 0.05 eV on a centre and 1 point on a share nine times in ten, but another choice of orbitals often changes a share by 10 to 60% of itself, and typically moves a centre by 0.1 eV, or by 0.3 for an early metal's d and 0.7 for a metal's p."}, "notes": ["Our DFT code projects the states on free atoms' orbitals, made orthogonal by Löwdin's method, and our own script averages over energy, so counts and shares are approximate.", "A shell's centre is the mean energy of the middle 80% of its filled states, over all its element's atoms, and its marks are the means around their 10% and 90% points. Its count includes its share of the bonds, so a formally empty shell has one too.", "Energies are from the Fermi level, and states are counted down to −12 eV, or −17 for Tb 5d and Si 3p. A shell may have gaps between its marks, so its centre is a mean and needn't be a level. Weight in a distant band can pull a mark far out, and the centre too.", "Densities of states are of both spins, and are converged to about 5%, except beside narrow peaks and in dips. Those at the Fermi level are averaged over about 0.1 eV, so beside a steep edge they take in its tail.", "The rest of the states lies in shells that aren't named, such as most elements' outer s, or in no orbital, as between the atoms. Most metals' empty p shells aren't projected on, so their neighbours' counts and shares take in part of that weight.", "The d shell of Tb is wide enough to take in part of the neighbours' states, so its weight in the filled states and at the Fermi level can be too high.", "The remaining notes are on the crystal's structure and ground state.", "Tb is calculated as trivalent, with its 4f electrons held in the core, so their moment and levels are left out. Its PAW file is pslibrary's, regenerated with an added f projector that was set by agreement with VASP."], "structure": {"cell": {"a": 5.024, "b": 8.106, "c": 3.917}, "sites": [["Tb", "2a", 0, 0, 0], ["Ni", "4f", 0.25, 0.25, 0.5], ["Ni", "4i", 0, 0.3412, 0], ["Si", "2c", 0.5, 0, 0.5]], "relaxed_in": "r²SCAN", "starting_structure": "a calculated one from the Materials Project"}, "values": {"filled_shells": {"Tb 5d": {"electrons_per_atom": 2.4, "centre_eV": -2.97, "lower_mark_eV": -6.5, "upper_mark_eV": -0.7}, "Ni 3d": {"electrons_per_atom": 8.9, "centre_eV": -2.06, "lower_mark_eV": -3.7, "upper_mark_eV": -0.8}, "Si 3p": {"electrons_per_atom": 3.1, "centre_eV": -4.39, "lower_mark_eV": -6.4, "upper_mark_eV": -1.4}}, "states_at_the_fermi_level_per_eV_per_atom": 0.59, "mean_states_per_eV_per_atom_in_ranges_from_the_fermi_level": {"−1.5 to 0 eV": 1.59, "−0.3 to 0 eV": 0.58, "0 to 0.3 eV": 0.55, "0 to 1.5 eV": 0.54}, "shares_at_the_fermi_level_percent": {"Ni 3d": 61, "Tb 5d": 13, "Si 3p": 10, "the rest": 16}, "states_at_the_fermi_level_per_eV_per_atom_of_its_element": {"Tb 5d": 0.45, "Ni 3d": 0.54, "Si 3p": 0.36}}, "ground_state": {"method": "r²SCAN", "program": "our DFT code", "energy_above_hull_meV_per_atom": 0, "magnetic_order_without_4f_moments": "none"}, "notes_on_the_results": {"notes": ["Within 1.5 eV of the Fermi level the density of states, per eV and atom and averaged over about 0.1 eV, is highest (2.89) at −1.10 eV. It stays above half of that from −1.68 to −0.68 eV, which reaches beyond those 1.5 eV. Within 1.5 eV of the Fermi level it is lowest (0.36) at the upper end of that range."]}, "run_times": {"this_property": ["Our DFT code, r²SCAN single point with density of states (6 atoms, 576 k-points, 3,825-point k-mesh for the density of states): 16 s on 16 vCPUs (AMD EPYC)."]}}